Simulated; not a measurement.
{"material": "amorphous SiZrO₄ on InGaSb₂", "family": "amorphous insulators on silicon, germanium and other cubic channels", "design": {"channel": "InGaSb2", "host": "Si", "guest": "Zr", "share": 0.5, "nitrogen": 0}, "what": "band alignment of amorphous SiZrO₄ and InGaSb₂(001), as the mean of 10 stacks", "method": "A stack is periodic, with two abrupt interfaces on InGaSb₂(001), and has no native oxide, interlayer, hydrogen or fixed charge. Both of the channel's faces end in Ga and In. The insulator has just enough extra anions to take the electrons of the faces' cut bonds. The channel is an unstrained, ordered cell of eight atoms, and not a random alloy. The insulator was melted and quenched between the faces by the learned potential PET-MAD, with every mass set to 25 u, under restraints that keep the channel whole, its back bonds free of anions, the anions apart and the film unpolarised. Then r²SCAN relaxed it for up to about eight steps at one k-point, with the channel's inner planes held, and lined up the two sides by the potentials at their atoms. The insulator's edges are medians over 6 cells of the glass alone, which PET-MAD quenched and r²SCAN relaxed. They are from PBE0 with 1/ε∞ of exact exchange, in one snapshot of PET-MAD's zero-point and 300 K vibrations. The channel's edges are HSE06's at r²SCAN's lattice, with the valence edge raised as spin–orbit coupling raises r²SCAN's. The code is our DFT code, but for the channel's lattice and spin–orbit shift and the glass's ε∞, which are VASP's. The optical permittivity is from r²SCAN in VASP.", "check_against_measurements": {"summary": "This method failed its check, against internal photoemission from one group on 12 channels and photoemission from seven groups on silicon. Between channels, a change in the insulator's conduction edge over the channel's valence edge was 0.68 eV off (root mean square), where 0.5 was allowed and predicting no change gives 0.70. A change of insulator was 0.69 eV off for electrons, against 0.64, and 0.87 for holes, against 0.92. Without silica, both were about twice as far off as predicting no change. Against internal photoemission, the conduction edges of insulators other than silica lay 0.5 eV too low on silicon, on average, and 0.5 eV too high on germanium. Barriers for holes were 0.7 eV too high on average, and Al₂O₃'s and HfO₂'s on silicon 0.9 to 2.3 eV too high. Nine of the alloy channels weren't compared, SiGe among them. The channel's gap, which the barrier for electrons subtracts, is unchecked, as are the density, the permittivity and the bonds.", "properties": {}}, "caveats": ["The potential feels no long-range field, and it sets where the ions near the interface end up, and so the interface's dipole. Melting eight pairs again in r²SCAN moved their mean barriers by up to 0.7 eV, and the standard errors leave that out.", "A stack has a gap if r²SCAN gives it over 0.3 eV at its one k-point. The others are averaged in, and the mean is unsound if they are the majority.", "By our own rule, a cell is partly crystallised if its cations' strongest Bragg peak is over half a perfect crystal's. Glassy ones have 0.15 to 0.4 of it, and some lie between.", "The hybrid's gaps of these glasses can miss those of real films by about 2 eV either way. Silica's is 9.9 eV against a measured 8.9 (Afanas'ev and Stesmans, 2000)."], "caution": "Some of these results are doubtful; see the notes after them.", "percent_of_stacks_with_a_gap": 100.0, "channel_gap_ev": 0.12, "values": {"electron_barrier_ev": 3.239, "hole_barrier_ev": 3.949, "insulator_gap_ev": 7.308, "density_g_cm3": 3.39, "optical_permittivity": 2.972}, "standard_errors_of_sampling": {"electron_barrier_ev": 0.096, "hole_barrier_ev": 0.096, "insulator_gap_ev": 0.069, "density_g_cm3": 0.049, "optical_permittivity": 0.041}, "standard_deviation_between_stacks_ev": 0.268, "with_the_glass_edges_from": {"r2scan": {"electron_barrier_ev": 2.258, "hole_barrier_ev": 2.358}, "hse06": {"electron_barrier_ev": 2.617, "hole_barrier_ev": 3.127}, "dielectric_dependent_pbe0_at_rest": {"electron_barrier_ev": 3.302, "hole_barrier_ev": 4.075}}, "partly_crystallised_but_counted_with_the_rest": {"stacks": "0 of 10", "cells_of_the_glass": "0 of 6"}, "definitions": "The barrier for holes is the channel's valence edge less the insulator's, and that for electrons is the insulator's conduction edge less the channel's. By our own rule, the glass's valence edge passes over one filled level for every 20 anions, which in oxides usually puts it 0.2 to 0.7 eV under the highest, and with nitrogen can put it further. Its conduction edge passes over up to as many empty levels that are spread over fewer than ten atoms.", "notes_on_the_results": {"caveats": ["The channel has next to no gap in this calculation, and any that the real one has would lower the barrier for electrons."]}, "run_times": ["r²SCAN and HSE06 on the channel's crystal in our DFT code (8 atoms): 296 s on 16 vCPUs (Intel Xeon).", "melt, quench and vibrations of the glass with PET-MAD, 6 runs (108 atoms): 3,154 to 3,234 s each on 4 vCPUs (AMD EPYC).", "r²SCAN relaxation of the glass in our DFT code, 6 runs (108 atoms): 109 to 678 s each on 16 vCPUs (AMD EPYC, Intel Xeon).", "levels of the glass in our DFT code, once with HSE06 and twice with dielectric-dependent PBE0, 6 runs (108 atoms): 219 to 726 s each on 16 vCPUs (AMD EPYC, Intel Xeon).", "melt and quench of the insulator on the channel with PET-MAD, 10 runs (274 atoms): 768 to 1,519 s each on 16 vCPUs (AMD EPYC, Intel Xeon).", "r²SCAN relaxation of the stack in our DFT code, 10 runs (274 atoms): 313 to 685 s each on 16 vCPUs (AMD EPYC, Intel Xeon)."]}